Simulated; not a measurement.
{"formula": "Rb3LiSc2Cl9", "space_group": "P-3m1", "property": "orbital make-up of the electronic states", "method": {"name": "r²SCAN+rVV10, with Löwdin's projections of the states", "program": "our DFT code", "known_error": "In our tests on 61 crystals, our DFT code and VASP agreed within 0.05 eV on a centre and 1 point on a share nine times in ten, but another choice of orbitals often changes a share by 10 to 60% of itself, and typically moves a centre by 0.1 eV, or by 0.3 for an early metal's d and 0.7 for a metal's p."}, "notes": ["Our DFT code projects the states on free atoms' orbitals, made orthogonal by Löwdin's method, and our own script averages over energy, so counts and shares are approximate.", "A shell's centre is the mean energy of the middle 80% of its filled states, over all its element's atoms, and its marks are the means around their 10% and 90% points. Its count includes its share of the bonds, so a formally empty shell has one too.", "Energies are from the Fermi level, and states are counted down to −17 eV. A shell may have gaps between its marks, so its centre is a mean and needn't be a level. Weight in a distant band can pull a mark far out, and the centre too.", "Densities of states are of both spins, and are converged to about 5%, except beside narrow peaks and in dips. Those at the Fermi level are averaged over about 0.1 eV, so beside a steep edge they take in its tail.", "The empty d shell of Rb isn't projected on, though those of Ca, Sr and Ba are. So the other atoms' figures take in part of that weight, and can read up to about a fifth higher than they would beside one of those three.", "The rest of the states lies in shells that aren't named, such as most elements' outer s, or in no orbital, as between the atoms. Most metals' empty p shells aren't projected on, so their neighbours' counts and shares take in part of that weight.", "The d shell of Sc is wide enough to take in part of the neighbours' states, so its weight in the filled states and at the Fermi level can be too high.", "These states are calculated without spin–orbit coupling, which would split Rb 4p.", "The remaining notes are on the crystal's structure and ground state.", "Without a U, r²SCAN+rVV10 can turn an insulating oxide or halide with moments into a metal.", "r²SCAN+rVV10 can give a metal moments that are too large, or that the real one lacks, and can choose the wrong order."], "caution": "The crystal's structure or ground state is in some doubt; see the notes after the results.", "structure": {"cell": {"a": 7.133, "c": 8.693}, "sites": [["Rb", "1a", 0, 0, 0], ["Rb", "2d", "1/3", "2/3", 0.3453], ["Li", "1b", 0, 0, 0.5], ["Sc", "2d", "1/3", "2/3", 0.8267], ["Cl", "3e", 0.5, 0, 0], ["Cl", "6i", 0.166, 0.834, 0.6695]], "relaxed_in": "r²SCAN+rVV10", "starting_structure": "a calculated one from the Alexandria database"}, "values": {"filled_shells": {"Rb 4p": {"electrons_per_atom": 6.0, "centre_eV": -12.97, "lower_mark_eV": -13.1, "upper_mark_eV": -12.9}, "Sc 3d": {"electrons_per_atom": 1.5, "centre_eV": -4.68, "lower_mark_eV": -7.1, "upper_mark_eV": -0.1}, "Cl 3p": {"electrons_per_atom": 5.6, "centre_eV": -5.81, "lower_mark_eV": -7.1, "upper_mark_eV": -4.8}}, "states_at_the_fermi_level_per_eV_per_atom": 0.29, "mean_states_per_eV_per_atom_in_ranges_from_the_fermi_level": {"−1.5 to 0 eV": 0.045, "−0.3 to 0 eV": 0.2, "0 to 0.3 eV": 0.34, "0 to 1.5 eV": 0.58}, "shares_at_the_fermi_level_percent": {"Sc 3d": 89, "Cl 3p": 7, "the rest": 4}, "states_at_the_fermi_level_per_eV_per_atom_of_its_element": {"Sc 3d": 1.96, "Cl 3p": 0.033}}, "ground_state": {"method": "r²SCAN+rVV10", "program": "our DFT code", "energy_above_hull_meV_per_atom": 17, "magnetic_order": "ferromagnetic", "kind_of_order_is_decided_in_this_method": false}, "notes_on_the_results": {"notes": ["Within 1.5 eV of the Fermi level the density of states, per eV and atom and averaged over about 0.1 eV, is highest (0.88) at +0.65 eV. It stays above half of that from +0.28 to +0.83 eV. Unaveraged, it is under 0.002, as in a gap or a very light band, from about −4.38 to −0.43 eV.", "The remaining notes are on the crystal's structure and ground state.", "The magnetic order is undecided, since the lowest states are too close to rank with confidence.", "The Sc ions lie on a symmetry axis and, by a rough count from the net moment, may have their d level partly filled. Uniform strains that split it led to no clearly lower state, but no run started from a Jahn–Teller distortion that alternates from ion to ion. So r²SCAN+rVV10 could have missed a gap that needs such a distortion, or an order of the orbitals or charges.", "The ground state's Fermi level lies about 0.4 eV above a gap of about 4.0 eV, with 1 electron between them for every 15 atoms."]}, "run_times": {"this_property": ["Our DFT code, r²SCAN+rVV10 single point with density of states (15 atoms, 144 k-points, 968-point k-mesh for the density of states, spin-polarised): 2.0 min on 16 vCPUs (Intel Xeon)."]}}